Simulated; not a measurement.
{"formula": "SmMg2H7", "space_group": "P4_12_12", "property": "piezoelectric response", "method": {"name": "r²SCAN, from the Berry phases and stresses of strained cells, the Born charges and the vibrations at Γ, at 0 K", "program": "our DFT code", "known_error": "In our tests of r²SCAN on three crystals like wurtzite, d₃₃ was 2 to 20% from the measured one, and a soft crystal's coefficients, or those whose electrons' and atoms' parts largely cancel, can be much further off; none of those tests used our PAW files with 4f in the core."}, "notes": ["The H nuclei's zero-point motion is left out, and can change the response greatly where a hydrogen bond is short or a group of atoms turns easily.", "The coefficients are the independent ones of one domain, in Voigt's notation, with x along a and y in the plane of a and b. e is for a held strain, and d for a free crystal. Both change sign in the inverted crystal.", "The remaining notes are on the crystal's structure and ground state.", "Sm is calculated as trivalent, with its 4f electrons held in the core, so their moment and levels are left out. Its PAW file is pslibrary's, regenerated with an added f projector that was set by agreement with VASP.", "Sm's empty 4f level may really lie below the conduction band, and narrow the gap.", "The gap in r²SCAN is usually too narrow, unless a real 4f level lies inside it."], "caution": "Some of these results are doubtful; see the notes after them.", "values": {"largest_longitudinal_e_C_per_m2": 0.0, "largest_longitudinal_d_pC_per_N": 0.0, "largest_shear_d_pC_per_N": 0.6, "size_of_hydrostatic_d_pC_per_N": 0.0, "largest_longitudinal_g_mV_m_per_N": 0.0, "largest_thickness_coupling_k2_percent": 0.0, "largest_shear_thickness_coupling_k2_percent": 0.0, "largest_clamped_film_e31f_C_per_m2": 0.03, "largest_harvesting_figure_GPa": 0.0, "e_C_per_m2": {"e14": -0.03}, "d_pC_per_N": {"d14": -0.6}, "elastic_constants_GPa": {"C11": 127, "C12": 52.4, "C13": 37.8, "C33": 128, "C44": 47.5, "C66": 66.8}}, "structure": {"cell": {"a": 6.198, "c": 9.351}, "sites": [["Sm", "4a", 0.2275, 0.2275, 0], ["Mg", "8b", 0.0302, 0.738, 0.9006], ["H", "4a", 0.7462, 0.7462, 0], ["H", "8b", 0.0261, 0.9615, 0.3777], ["H", "8b", 0.065, 0.4233, 0.824], ["H", "8b", 0.1586, 0.6909, 0.5041]], "relaxed_in": "r²SCAN", "starting_structure": "a calculated one from the Materials Project"}, "ground_state": {"method": "r²SCAN", "program": "our DFT code", "energy_above_hull_meV_per_atom": 33, "magnetic_order_without_4f_moments": "none"}, "notes_on_the_results": {"notes": ["Its symmetry allows a shear response alone, and no longitudinal one. Of e₁₄, −0.02 comes from the electrons with the atoms held, and −0.01 from the atoms' shifts.", "A plate's most nearly longitudinal thickness vibration has a coupling k² of under 0.1%, however the plate is cut. A shear thickness vibration's k² is under 0.1% in any cut.", "In a film that its substrate holds in the plane, the transverse coefficient e₃₁,f, which is the charge on its faces for a stretch in the plane, is up to 0.03 C/m² in size, with the film's normal along (x, y, z) = (0.39, 0.91, 0.11). The harvesting figure e₃₁,f²/ε is under 0.1 GPa.", "The largest shear coefficient of any cut is 0.6 pC/N in size, with the field along any direction normal to c, and the shear in the plane normal to the field. The crystal isn't polar, so an equal pressure on all sides gives no polarisation.", "No total e here reaches 0.1 C/m², and two programs' values can differ by 0.02 C/m², so e and the figures that follow from it are rough."]}, "run_times": {"this_property": ["Our DFT code, r²SCAN DFPT Γ-point phonons, permittivity and Born charges with their ground state (40 atoms, 36 k-points, 144-point k-mesh for the field's response in a reduced basis): 6.1 min on 16 vCPUs (AMD EPYC).", "Our DFT code, r²SCAN single point with Berry-phase polarisation, 3 runs (40 atoms, 48 k-points): 25 to 62 s each on 4 vCPUs (Intel Xeon), summing to 2.4 min.", "Our DFT code, r²SCAN single point with Berry-phase polarisation, 2 runs (40 atoms, 48 k-points): 8 s each on 16 vCPUs (AMD EPYC).", "Together these used 1.8 vCPU-hours."]}}